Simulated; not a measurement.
{"fragment": "RuHCl(CO)3", "formula": "RuC3HO3Cl", "face": "RuAl(110)", "about": "Part of a network of reactions for the thermal atomic layer deposition of RuAl on itself. The slab was cut from the crystal at rev-vdW-DF2's lattice (a = 2.993 Å), and is 6.3 Å thick, with its lowest 50% of atoms held and Al and Ru outermost. In rev-vdW-DF2 its surface energy is 42% above that of the lowest face that was tried, (100), at chemical potentials midway between those of the film's equilibria with its two neighbouring solids. In rev-vdW-DF2's tests of this slab with Cl, CO and an adatom, a finer k-mesh than the energies' moved an energy of adsorption by up to 0.007 eV (0.4%), a wider cell (where the site was the same) by 0.01 eV (0.6%), and more held layers by 0.05 eV (2.7%), where the percentages are of those energies' mean size. The clean slab has no moment in rev-vdW-DF2, but r²SCAN+rVV10 has a magnetic state that is 1 meV an atom lower, which isn't used.", "method": "Plane-wave PAW DFT. rev-vdW-DF2 made the structures and vibrations, from starts that learned potentials proposed, and r²SCAN+rVV10, optB88-vdW and RPBE are single points on those structures. optB88-vdW is close kin to rev-vdW-DF2, so their agreement shows little, and RPBE has no dispersion, so it binds large fragments too weakly. A star marks what is adsorbed. Each fragment is alone in its cell on a clean face, where a film that grows is crowded and rough. Energies are electronic, with no zero-point energy unless they say so. The slab is Al32Ru32, with its lowest 32 atoms held, in a cell of 1.01 nm² by 25 Å, with a dipole correction. Its k-mesh is 2×2 shifted for structures and 3×3 for energies, which are extrapolated from a Gaussian smearing of 0.2 eV. Each energy had a search for lower electronic states. rev-vdW-DF2's also tested for a magnet, and the other methods have spin only where it found one. Free molecules and solids were relaxed in rev-vdW-DF2 too, in cells and meshes of their own, and each method has one cutoff for them and the slab. Atoms count as bonded within 1.22 times the sum of their covalent radii plus 0.1 Å, and hollows of different stacking aren't told apart. Wavenumbers are with the slab held still, so by the reduced mass the stretch of a bond to one of its atoms is too low, by up to about half where that atom is much the lighter.", "search": "The learned potential PET-MAD relaxed 112 starts, which were made by docking it at random sites. It then tried 96 changes to the lowest. Another learned potential relaxed 144 more starts. DFT relaxed 6 of the proposed structures.", "known_errors": ["Against 9 binding energies of H, O and small molecules on Ru, Rh and Ir, derived from measurements, the mean absolute error was 0.33 eV (29% of the mean size) in rev-vdW-DF2, 0.49 (43%) in r²SCAN+rVV10, 0.33 (29%) in optB88-vdW and 0.29 (25%) in RPBE. In rev-vdW-DF2, all of them were too strong. RPBE's error is mostly that of NH₃ and two alkanes, which it binds too weakly or not at all. In rev-vdW-DF2, 7 differences between them of over 0.2 eV (0.61 on average) were 25% off, and 100% had the right sign. So rev-vdW-DF2 missed our pass mark (0.2 eV and 25%, with differences under 50% off and 85% right in sign). Trends between faces are barely tested. No measured case had a halogen, a precursor or a large ligand, or was on Mo or a compound.", "In all 26 whole reactions that were checked against tabulated enthalpies (of metal halides, carbonyls and RuO₄), all four methods put the way from the gaseous precursor to the film too far uphill, by a mean 1.6 to 1.9 eV a molecule (47% to 57% of the mean size). Their spread doesn't show this error, and how it's shared among the steps is unknown.", "A random 75 early fragments were searched again, about three times as hard and from another seed. In rev-vdW-DF2 that found a state over 0.1 eV lower (3% of a mean formation energy) in 6 of them, by at most 0.8 eV. The larger ones among them had had about 50 to 65 starts on PET-MAD, where later ones have 112."], "first_starts_that_became_something_else_on_PET-MAD": {"RuHCl(CO)2* + CO*": 26, "RuCl(CO)2* + CO* + H*": 20, "RuCl(CO)3* + H*": 19, "RuH(CO)3* + Cl*": 8, "others": 11}, "formation_energy_eV": {"reaction": "Ru(solid) + 3 CH4(g) + 3 H2O(g) + HCl(g) → RuHCl(CO)3* + 9 H2(g)", "rev-vdW-DF2": 1.69, "r²SCAN+rVV10": 1.74, "optB88-vdW": 1.63, "RPBE": 3.86, "range": "2.23 eV, 100% of their mean size (0.11 eV without RPBE)", "signs": "agree"}, "in_rev-vdW-DF2": {"bonded": "Ru to 2 Al and 2 Ru; C to 1 Al and 2 Ru (×3); O to 1 Ru (×2); Cl to 2 Ru", "bonds_to_the_slab_Å": {"Ru1–Al(s)": [2.58, 2.6], "Ru1–Ru(s)": [2.71, 2.87], "C2–Ru(s)": [2.13, 2.23], "C2–Al(s)": [2.33], "O3–Ru(s)": [2.24], "C4–Ru(s)": [2.12, 2.25], "C4–Al(s)": [2.36], "O5–Ru(s)": [2.25], "C6–Ru(s)": [2.0, 2.05], "C6–Al(s)": [2.39], "Cl8–Ru(s)": [2.51, 2.54]}, "own_bonds_Å": {"Ru1–C2": 2.0, "C2–O3": 1.24, "Ru1–C4": 2.01, "C4–O5": 1.23, "Ru1–C6": 2.49, "Ru1–O7": 2.26, "C6–O7": 1.24, "Ru1–Cl8": 2.57, "Ru1–H9": 1.61}, "bader_charge_e": -2.35, "bader_charges_e": {"Ru1": 0.28, "C2": 0.35, "O3": -1.05, "C4": 0.38, "O5": -1.05, "C6": 0.36, "O7": -1.07, "Cl8": -0.46, "H9": -0.1}, "work_function_eV": {"clean": 4.91, "with_it": 5.62}, "d_band_centre_of_the_bonded_atoms_when_clean_eV": -0.83, "largest_move_of_a_slab_atom_Å": 0.22, "wavenumbers_cm-1": "110 111 130 140 158 163 177 199 226 262 273 282 321 348 378 384 389 394 427 453 559 589 681 1480 1499 1514 1936", "poses_and_their_eV_above_it_on_the_structures_mesh": [["Ru to 2 Al and 2 Ru; C to 1 Al and 2 Ru (×3); O to 1 Ru (×2); Cl to 2 Ru", 0.0], ["Ru to 2 Al and 2 Ru; C to 1 Al and 2 Ru (×2); O to 1 Ru; Cl to 2 Ru; H to 1 Al", 0.04], ["Ru to 2 Al and 2 Ru; C to 1 Al and 2 Ru (×2); O to 1 Ru; Cl to 2 Ru; H to 1 Al", 0.09], ["Ru to 2 Al and 2 Ru; C to 1 Al and 2 Ru (×2); O to 1 Ru; Cl to 2 Ru", 0.09], ["Ru to 2 Al and 2 Ru; C to 1 Al and 2 Ru; O to 1 Ru; C to 1 Ru; Cl to 2 Ru; H to 1 Al", 0.14]], "structure_Å": "Ru1 0.00 0.00 1.91; C2 0.29 -1.95 1.59; O3 0.14 -3.00 2.24; C4 1.96 0.33 1.62; O5 2.88 0.84 2.26; C6 -0.64 2.36 1.45; O7 -0.38 2.11 2.63; Cl8 -2.56 -0.13 2.15; H9 0.48 -0.47 3.38; Al(s) 0.79 1.33 -0.17; Al(s) -1.01 -1.16 -0.16; Ru(s) -1.86 1.32 0.18; Ru(s) 1.69 -1.20 0.18; Ru(s) -0.07 -3.54 0.08; Ru(s) 3.34 1.21 0.08; Ru(s) -0.12 3.71 0.07; Ru(s) -3.54 -1.08 0.05"}, "run_times": ["a search for a fragment's poses with the learned potential PET-MAD (73 atoms): 568 s on 16 vCPUs (Intel Xeon).", "relaxations with a learned potential, and not DFT (73 atoms): 29 s on one shared H100.", "rev-vdW-DF2 relaxation of a slab, 7 runs (64 to 73 atoms): 22 to 370 s each on 16 vCPUs (AMD EPYC, Intel Xeon).", "rev-vdW-DF2 single point on a slab, with a search for lower electronic states, 4 runs (64 to 73 atoms): 15 to 615 s each on 16 vCPUs (AMD EPYC, Intel Xeon).", "r²SCAN+rVV10 single point on a slab, with a search for lower electronic states, 2 runs (64 to 73 atoms): 108 to 202 s each on 16 vCPUs (AMD EPYC, Intel Xeon).", "optB88-vdW single point on a slab, with a search for lower electronic states, 2 runs (64 to 73 atoms): 29 to 39 s each on 16 vCPUs (AMD EPYC).", "RPBE single point on a slab, with a search for lower electronic states, 2 runs (64 to 73 atoms): 22 to 24 s each on 16 vCPUs (AMD EPYC).", "rev-vdW-DF2 force constants of an adsorbate by finite differences in the DFT code, 2 runs (73 atoms): 326 to 334 s each on 16 vCPUs (AMD EPYC)."]}